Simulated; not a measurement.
{"formula": "Sc2Zn3In3", "space_group": "Pmmm", "property": "orbital make-up of the electronic states", "method": {"name": "r²SCAN, with Löwdin's projections of the states", "program": "our DFT code", "known_error": "In our tests on 61 crystals, our DFT code and VASP agreed within 0.05 eV on a centre and 1 point on a share nine times in ten, but another choice of orbitals often changes a share by 10 to 60% of itself, and typically moves a centre by 0.1 eV, or by 0.3 for an early metal's d and 0.7 for a metal's p."}, "notes": ["Our DFT code projects the states on free atoms' orbitals, made orthogonal by Löwdin's method, and our own script averages over energy, so counts and shares are approximate.", "A shell's centre is the mean energy of the middle 80% of its filled states, over all its element's atoms, and its marks are the means around their 10% and 90% points. Its count includes its share of the bonds, so a formally empty shell has one too.", "In our tests against measurement (in arXiv:1505.05245 and arXiv:2007.11150), r²SCAN put the d states of Zn and Cd 1.6 to 3.2 eV too high.", "Energies are from the Fermi level, and states are counted down to −17 eV. A shell may have gaps between its marks, so its centre is a mean and needn't be a level. Weight in a distant band can pull a mark far out, and the centre too.", "Densities of states are of both spins, and are converged to about 5%, except beside narrow peaks and in dips. Those at the Fermi level are averaged over about 0.1 eV, so beside a steep edge they take in its tail.", "The rest of the states lies in shells that aren't named, such as most elements' outer s, or in no orbital, as between the atoms. Most metals' empty p shells aren't projected on, so their neighbours' counts and shares take in part of that weight.", "The d shell of Sc is wide enough to take in part of the neighbours' states, so its weight in the filled states and at the Fermi level can be too high.", "These states are calculated without spin–orbit coupling, which would split In 5p."], "structure": {"cell": {"a": 4.255, "b": 4.28, "c": 8.476}, "sites": [["Sc", "2q", 0, 0, 0.244], ["Zn", "1b", 0.5, 0, 0], ["Zn", "2t", 0.5, 0.5, 0.2366], ["In", "1d", 0.5, 0, 0.5], ["In", "1e", 0, 0.5, 0], ["In", "1g", 0, 0.5, 0.5]], "relaxed_in": "r²SCAN", "starting_structure": "a calculated one from the Alexandria database"}, "values": {"filled_shells": {"Sc 3d": {"electrons_per_atom": 2.2, "centre_eV": -1.48, "lower_mark_eV": -5.1, "upper_mark_eV": -0.2}, "Zn 3d": {"electrons_per_atom": 10.0, "centre_eV": -7.29, "lower_mark_eV": -7.5, "upper_mark_eV": -7.0}, "In 5s": {"electrons_per_atom": 1.3, "centre_eV": -5.79, "lower_mark_eV": -8.7, "upper_mark_eV": -2.2}, "In 5p": {"electrons_per_atom": 2.7, "centre_eV": -3.03, "lower_mark_eV": -7.1, "upper_mark_eV": -0.6}}, "states_at_the_fermi_level_per_eV_per_atom": 0.42, "mean_states_per_eV_per_atom_in_ranges_from_the_fermi_level": {"−1.5 to 0 eV": 0.53, "−0.3 to 0 eV": 0.52, "0 to 0.3 eV": 0.36, "0 to 1.5 eV": 0.33}, "shares_at_the_fermi_level_percent": {"Sc 3d": 56, "In 5p": 24, "In 5s": 2, "Zn 3d": 1, "the rest": 17}, "states_at_the_fermi_level_per_eV_per_atom_of_its_element": {"Sc 3d": 0.94, "Zn 3d": 0.01, "In 5s": 0.022, "In 5p": 0.27}}, "ground_state": {"method": "r²SCAN", "program": "our DFT code", "energy_above_hull_meV_per_atom": 26, "magnetic_order": "none"}, "notes_on_the_results": {"notes": ["Within 1.5 eV of the Fermi level the density of states, per eV and atom and averaged over about 0.1 eV, is highest (0.60) at −0.80 eV. Within 1.5 eV of the Fermi level it is lowest (0.30) at +1.30 eV."]}, "run_times": {"this_property": ["Our DFT code, r²SCAN single point with density of states (8 atoms, 320 k-points, 1,920-point k-mesh for the density of states): 23 s on 16 vCPUs (AMD EPYC)."]}}